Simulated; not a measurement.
{"formula": "Na3Sc2RhO6", "space_group": "C2/m", "property": "relaxed structure and formation energy", "method": {"name": "r²SCAN", "program": "dft", "known_error": "On oxides and halides in our tests, it missed measured formation enthalpies by 0.07 eV per atom and volumes by 1% on average. Its competing phases and elements may have used any of our builds. Put on one zero, their energies agreed within 0.13 meV per atom in nine of ten, but about one magnetic run in fifty ended in another state."}, "notes": ["A learned potential took the relaxation's first steps, and DFT finished it. No distortion of lower symmetry was looked for, except any that an order of spins or orbitals brings, so the crystal may be unstable against one.", "The hull is built from a list of measured and predicted phases of these elements, in the same method. Most of those were relaxed by a learned potential and then loosely by DFT, which in a few left the potential's cell as it was.", "In our tests the cohesive energies of 22 transition metals missed by 0.4 eV per atom on average, and a compound carries its elements' errors in proportion.", "A label such as Na1 counts that element's sites, in the structure's order.", "The formation energy is relative to bcc Na, hcp Sc (ferromagnetic in r²SCAN, unlike the real metal; the moments lower that metal by about 40 meV per Sc atom), fcc Rh and O₂ molecules.", "Our list of phases has no other structure of this formula, so none was compared.", "In our tests on compounds of Rh, Ir, Pd, Pt or Au with oxygen or a halogen, the gap in r²SCAN was typically 30 to 50% narrower than HSE06's, which may itself be too wide."], "structure": {"cell": {"a": 5.372, "b": 9.297, "c": 5.687, "beta": 108.25}, "sites": [["Na", "2a", 0, 0, 0], ["Na", "4g", 0, 0.3378, 0], ["Sc", "4h", 0, 0.1669, 0.5], ["Rh", "2d", 0, 0.5, 0.5], ["O", "4i", 0.237, 0, 0.7079], ["O", "8j", 0.2355, 0.3341, 0.7092]], "relaxed_in": "r²SCAN", "before_relaxation": {"source": "a calculated one from the Alexandria database", "space_group": "C2/m", "cell": {"a": 5.426, "b": 9.391, "c": 5.776, "beta": 108.16}, "sites": [["Na", "2a", 0, 0, 0], ["Na", "4g", 0, 0.338, 0], ["Sc", "4h", 0, 0.1669, 0.5], ["Rh", "2d", 0, 0.5, 0.5], ["O", "4i", 0.2355, 0, 0.7074], ["O", "8j", 0.2359, 0.3335, 0.7084]]}}, "values": {"formation_energy_eV_per_atom": -2.519, "energy_above_hull_meV_per_atom": 8, "cohesive_energy_eV_per_atom": 5.33, "band_gap_eV": 2.42, "gap_is_direct": false, "least_direct_gap_eV": 2.51, "density_g_per_cm3": 4.4, "volume_Å3_per_atom": 11.24, "magnetic_order": "none", "dimensions_of_bonding": 3, "is_polar": false, "nearest_neighbours_Å": {"Rh–O": 2.11, "Sc–O": 2.12, "Na–O": 2.36}, "neighbours": {"Na1": "6 O (4 at 2.38 and 2 at 2.39 Å) [NaO₆ octahedron, angles 81 to 99°]", "Na2": "6 O (2 at 2.36, 2 at 2.38 and 2 at 2.42 Å) [NaO₆ octahedron, angles 81 to 100°]", "Sc": "6 O at 2.12 Å [ScO₆ octahedron, angles 85 to 94°]", "Rh": "6 O at 2.11 Å [RhO₆ octahedron, angles 86 to 94°]", "O1": "1 Rh at 2.11 Å, 2 Sc at 2.12 Å and 3 Na (2 at 2.36 and 1 at 2.39 Å)", "O2": "1 Rh at 2.11 Å, 2 Sc at 2.12 Å and 3 Na (2 at 2.38 and 1 at 2.42 Å)"}, "shortest_distances_of_other_pairs_Å": {"Na–Na": 3.02, "Sc–Rh": 3.1, "Sc–Sc": 3.1, "Na–Rh": 3.22, "Na–Sc": 3.24}, "lowest_mixture_of_other_formulas": [{"formula": "NaScO2", "space_group": "R-3m", "share_of_atoms": 0.667, "formation_energy_eV_per_atom": -3.114, "structure_is_from": "the Materials Project"}, {"formula": "NaRhO2", "space_group": "R-3m", "share_of_atoms": 0.333, "formation_energy_eV_per_atom": -1.351, "structure_is_from": "the Materials Project"}], "energy_above_that_mixture_meV_per_atom": 8}, "notes_on_the_results": {"notes": ["Through its 6 O, each Na shares edges with 6 Na, 4 Sc and 2 Rh, and corners with 4 Sc and 2 Rh. Through its 6 O, Sc shares edges with 6 Na, 3 Sc and 3 Rh, and corners with 6 Na. Through its 6 O, Rh shares edges with 6 Na and 6 Sc, and corners with 6 Na.", "No moments survive from a start with parallel spins.", "The band gap is indirect, from the zone-boundary point k = (0, 1, 0) to a point near k = (0.22, 1, 0.32). The least direct gap lies at a point near k = (0.21, 0.78, 0.32). Here k is in the reciprocal axes of the conventional cell."]}, "run_times": {"relaxation_and_ground_state": ["The learned potential PET-MAD, first guess at the structure, which DFT may not use (12 atoms): 16 s on 4 vCPUs (AMD EPYC).", "r²SCAN single point, 2 runs (12 atoms): 15 s (84 k-points, spin-polarised) and 22 s (294 k-points) on 4 vCPUs (Intel Xeon).", "r²SCAN relaxation (12 atoms, 84 k-points, 5 steps): 30 s on 4 vCPUs (Intel Xeon).", "r²SCAN single point with band energies (12 atoms, 84 k-points, bands at 152 k-points): 6 s on 16 vCPUs (AMD EPYC).", "r²SCAN single point with band energies (12 atoms, 84 k-points, bands at 32 k-points): 12 s on 4 vCPUs (Intel Xeon).", "Together these used 7.9 vCPU-minutes."]}}